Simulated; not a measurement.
{"formula": "BiFeO4", "space_group": "I4_1md", "property": "effective masses", "method": {"name": "r²SCAN+U without spin–orbit coupling or phonons, as the bare bands' conductivity masses, averaged over each edge's carriers at 300 K", "program": "The DFT code and BoltzTraP2 26.3.1", "known_error": "We have no test on magnets, whose masses depend strongly on the functional and the U."}, "notes": ["A carrier's mass is the harmonic mean over directions.", "The distance to the next band is the least at one k-point, among the states within 0.1 eV of the edge.", "Spin–orbit coupling on its heavy atoms can change the masses markedly.", "The moments are held in their order, which a real crystal may have lost at 300 K. Another order, even of nearly the same energy, can halve or double a heavy mass.", "These masses can depend strongly on the U, and with the same U two codes differed by a quarter in one of our tests. Real carriers in such a crystal may hop as small polarons, which are left out.", "Coordinates of k are in the reciprocal axes of the conventional cell.", "The remaining notes are on the crystal's structure and ground state.", "The ground state's two gaps alone don't show whether spin–orbit coupling has inverted the bands.", "In our tests on oxides, the gap in r²SCAN with a U missed measured ones by 0.5 eV on average, and was about as often too wide as too narrow.", "r²SCAN+U can choose the wrong magnetic order, or give one to a crystal that really has none."], "caution": "Some of these results are doubtful; see the notes after them.", "values": {"electron_mass_mₑ": 0.24, "electron_masses_by_direction_mₑ": {"in the ab plane": 0.26, "along c": 0.21}, "electron_density_of_states_mass_mₑ": 0.23, "effective_density_of_conduction_states_at_300_K_per_cm3": 2.8e+18, "conduction_bottom_at": "Γ", "distance_to_the_next_conduction_band_of_its_spin_eV": 1.66, "hole_mass_mₑ": 1.8, "hole_masses_by_direction_mₑ": {"in the ab plane": 1.4, "along c": 3.4}, "hole_density_of_states_mass_mₑ": 4.0, "effective_density_of_valence_states_at_300_K_per_cm3": 2e+20, "valence_top_at": "zone-boundary point k = (0.5, 0.5, 0)", "distance_to_the_next_valence_band_of_its_spin_eV": 0.03}, "structure": {"cell": {"a": 6.758, "c": 6.381}, "sites": [["Bi", "4a", 0, 0, 0], ["Fe", "4a", 0, 0, 0.4835], ["O", "8b", 0, 0.3015, 0.5004], ["O", "8b", 0, 0.3111, 0.9858]], "relaxed_in": "r²SCAN+U (U = 2.5 eV on Fe)", "starting_structure": "a calculated one from the Open Quantum Materials Database"}, "ground_state": {"method": "r²SCAN+U", "program": "dft", "energy_above_hull_meV_per_atom": 43, "magnetic_order": "antiferromagnetic"}, "notes_on_the_results": {"notes": ["The gap of these bands, 0.21 eV, is well under HSE06's, 0.97, but HSE06 can overstate the gaps of such compounds, so either may be the nearer.", "The real crystal may be a metal, without these band edges."]}, "run_times": {"this_property": ["r²SCAN+U single point with band energies, 6 runs (12 atoms, 256 k-points, spin-polarised): from 23 s (bands at 64 k-points) to 80 s (bands at 320 k-points) on 16 vCPUs, summing to 4.1 min.", "BoltzTraP2, band interpolation and Boltzmann transport (12 atoms, 8 bands, 644 irreducible k-points): 26 s on 4 vCPUs (AMD EPYC).", "Together these used 67 vCPU-minutes."]}}